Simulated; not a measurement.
{"formula": "Hf2FeCu", "space_group": "Fm-3m", "property": "Bader charges", "method": {"name": "r²SCAN, with Bader's analysis of the density", "program": "our DFT code", "known_error": "In our tests on over 100 crystals, our DFT code's and VASP's mean charges of an element differed by 0.01 e in the median, and by about 0.3 e at most, in perchlorates, where our DFT code's match a calculation with all the electrons."}, "notes": ["A Bader charge is not an oxidation state: in a salt it's usually smaller, and in an alloy it also counts how the atoms share the space.", "Our own script averages the atoms' charges, and gives any maximum of the density on a bond between two like atoms of a non-metal or metalloid to those atoms.", "Electrons between the atoms, as in an electride, count as an atom's unless the density has a maximum there.", "The values leave out spin–orbit coupling.", "The remaining notes are on the crystal's structure and ground state.", "r²SCAN puts the magnetic metals Cr, Fe and Co too low in energy beside many of their compounds, so one that has been made can seem unstable, most of all where that element is among its competing phases.", "r²SCAN can give a metal moments that are too large, or that the real one lacks, and can choose the wrong order."], "values": {"mean_charges_e": {"Hf": 1.29, "Fe": -1.41, "Cu": -1.16}, "mean_basin_volumes_Å3": {"Hf": 14.7, "Fe": 18.6, "Cu": 16.9}}, "structure": {"cell": {"a": 6.382}, "sites": [["Hf", "8c", 0.25, 0.25, 0.25], ["Fe", "4a", 0, 0, 0], ["Cu", "4b", 0.5, 0.5, 0.5]], "relaxed_in": "r²SCAN", "starting_structure": "a calculated one from the Alexandria database"}, "ground_state": {"method": "r²SCAN", "program": "our DFT code", "energy_above_hull_meV_per_atom": 80, "magnetic_order": "ferrimagnetic"}, "run_times": {"this_property": ["Our DFT code, r²SCAN single point with Bader charges (4 atoms, 15×15×15 k-mesh, spin-polarised): 61 s on 4 vCPUs (AMD EPYC)."]}}